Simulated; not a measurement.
{"title": "SiH₂CH₃* + H* → SiH₂* + CH₄(g), at neighbouring atoms of two dimers in one row (Ge–SiH₂CH₃ and Ge–H) on otherwise H-covered Si(001)-2×1", "sort": "elimination from an adsorbed fragment", "process": "epitaxy on Si from the vapour, or its doping, pretreatment or contamination", "equation": "SiH₂CH₃* + H* → SiH₂* + CH₄(g)", "surface": "H-covered Si(001)-2×1: rows of dimers, eight to a cell. Each dangling bond bears H, except at the reacting site. The site is neighbouring atoms of two dimers in one row (Ge and Ge), of which the first bears SiH₂CH₃ and the second H. In the equation, * marks a group on the surface.", "series": [{"series": "elimination from an adsorbed fragment, as the reaction changes (crystal: Si; face: (001)-2×1; cover of the other sites: H; site: neighbouring atoms of two dimers in one row; site's atoms: Ge and Ge)", "what_changes": "the reaction", "here": "SiH₂CH₃* + H* → SiH₂* + CH₄(g), at neighbouring atoms of two dimers in one row (Ge–SiH₂CH₃ and Ge–H)"}, {"series": "elimination from an adsorbed fragment, as the site's atoms change (reaction: SiH₂CH₃* + H* → SiH₂* + CH₄(g); crystal: Si; face: (001)-2×1; cover of the other sites: H; site: neighbouring atoms of two dimers in one row)", "what_changes": "the site's atoms", "here": "at neighbouring atoms of two dimers in one row (Ge–SiH₂CH₃ and Ge–H)"}, {"series": "elimination from an adsorbed fragment, as the site changes (reaction: SiH₂CH₃* + H* → SiH₂* + CH₄(g); crystal: Si; face: (001)-2×1; cover of the other sites: H; site's atoms: Ge and Ge)", "what_changes": "the site", "here": "at neighbouring atoms of two dimers in one row (Ge–SiH₂CH₃ and Ge–H)"}], "method": {"slab": "The slab has 7 atomic layers, and was built at the bulk's r²SCAN+rVV10 lattice constants. Its lowest two layers are held, as is the underside's ending of H. The top's reconstruction and cover were chosen, and weren't tested against others. For this record DFT relaxed all but the 64 held atoms of the slab's 166 (Ge₂Si₁₁₁CH₅₂), in a periodic cell of 15.37 by 15.37 Å at 90° (2.36 nm²) that is 27.5 Å high.", "dft": "Plane-wave PAW DFT in our DFT code, with a cutoff of 510 eV (around which the plane waves fade out), the single k-point (0.25, 0.25), Gaussian smearing of 0.02 eV and a dipole correction. Each gas is one molecule in a box, at the same cutoff. Structures were converged on r²SCAN+rVV10's own forces, to 0.03 eV/Å unless a doubt says otherwise, by our optimiser, in which a learned potential only chooses the next point. Each energy is then a single point with a search for lower electronic states, magnetic ones included. The values in HSE06-D3(BJ), rev-vdW-DF2, RPBE and ωB97M-V are such single points on r²SCAN+rVV10's structures, and not those methods' own minima or saddles. RPBE has no dispersion term, so can put a state that dispersion binds, as it does a large adsorbed molecule, far too high.", "search": "Paths were searched with the potential PET-MAD (PET-MAD-S 1.6, learned from r²SCAN without spin), with D3(BJ) added. From 2 choices of reacting atoms it relaxed 101 poses with the bonds half made, tried to climb from 17 of them to saddles, and drove the bonds from 10 other starts, and found 17 paths, repeats included. The choices were of these sorts: the group's CH₃ leaves with the other site's H; the group's CH₃ leaves with the other site's H, and its Si atom bonds to that site. 6 of the lowest paths were then tried in DFT. The record gives one that runs downhill from the gas if there is one, and otherwise the lowest, preferring those without side reactions. Each saddle has a negative curvature in DFT, and was followed down on both sides. A lower path, or another reaction altogether, may exist.", "clusters": "A value “on a cluster” is the slab's in ωB97M-V, plus the named method's less ωB97M-V's on CH20Ge2Si8, which is cut from each structure around the reacting atoms, with H on its 12 cut bonds. A gas is its own cluster. Those runs are our DFT code's, all-electron and scalar-relativistic, with the functionals in x2c-TZVPPall with added diffuse functions, and with no counterpoise correction. CCSD(T) is on restricted Hartree–Fock orbitals, with a frozen core and frozen natural orbitals, in x2c-TZVPPall, and MP2 adds the step to x2c-QZVPPall with diffuse functions, without extrapolating. Whatever the cluster leaves out, such as most of a molecule's binding by dispersion, stays the hybrid's. As a test of the cut, the change from r²SCAN+rVV10 to ωB97M-V in the barrier differs by 0.00 eV between cluster and slab, or 0% of that value.", "zero_point_terms": "They are harmonic, from the vibrations of 16 atoms at and around the reacting bonds, with all the others held. Each is for r²SCAN+rVV10's own states, and needn't suit a method whose value is between others."}, "known_errors": ["This sort of step hasn't been checked against measurements. Where 17 of our saddles' energies from the gas were set against experiments, mostly for small molecules on silicon and metals, r²SCAN+rVV10 was off by 0.38 eV on average (70% of their mean size), and too low in 16. On the same structures the error was 0.30 eV (55%) in rev-vdW-DF2, 0.28 eV (51%) in RPBE.", "In 94 random steps of this kind, a second search with two to four times the tries found a path more than 0.1 eV lower, or one with no barrier, in 6, where barriers averaged 1.0 eV. Six slower ones hadn't ended, and neither search can find a mechanism that wasn't among its routes.", "On our structures, mostly of non-metals, VASP's single points repeated 133 of r²SCAN+rVV10's barriers to 0.008 eV on average (1% of their mean size), and 159 reaction energies to 0.012 eV (1%). A finer k-mesh moved such values by under 0.01 eV on average (under 1%), and by 0.17 eV at most.", "Energies are electronic ones, extrapolated to no smearing, with no zero-point, thermal or entropy terms and no spin–orbit coupling. They hold for this slab and coverage, and the slab's size wasn't varied for this case."], "doubts": ["Some of these results are doubtful; see the notes after them."], "reacting_bonds": {"site_and_mechanism": "the group's CH₃ leaves with the other site's H", "bonds_to_form": ["C161–H159"], "bonds_to_break": ["Si160–C161", "Ge15–H159"]}, "outcome": "One saddle was found on the path.", "values": [{"quantity": "barrier", "definition": "The energy of the saddle less that of the surface before the step.", "eV": {"r²SCAN+rVV10": 2.53, "CCSD(T) on a cluster": 2.79, "HSE06-D3(BJ)": 2.51, "rev-vdW-DF2": 2.35, "RPBE": 2.57, "ωB97M-V": 2.76}, "agreement": "The slab's 4 methods with dispersion span 0.41 eV, or 16% of r²SCAN+rVV10's value.", "zero_point_term_to_add_eV": {"r²SCAN+rVV10": -0.06}}, {"quantity": "reverse barrier", "definition": "The energy of the saddle less that of the path's end.", "eV": {"r²SCAN+rVV10": 0.53, "CCSD(T) on a cluster": 0.63, "HSE06-D3(BJ)": 0.55, "rev-vdW-DF2": 0.62, "RPBE": 0.79, "ωB97M-V": 0.62}, "agreement": "The slab's 4 methods with dispersion span 0.09 eV, or 17% of r²SCAN+rVV10's value.", "zero_point_term_to_add_eV": {"r²SCAN+rVV10": -0.07}}, {"quantity": "reaction energy", "definition": "The energy of the products apart less that of the surface before the step. It's negative where the step releases energy. The surface after was relaxed from this path's end, and may not be in its lowest form.", "eV": {"r²SCAN+rVV10": 2.15, "CCSD(T) on a cluster": 2.33, "HSE06-D3(BJ)": 2.15, "rev-vdW-DF2": 1.87, "RPBE": 1.66, "ωB97M-V": 2.32}, "agreement": "The slab's 4 methods with dispersion agree on the sign, and span 0.45 eV, or 21% of r²SCAN+rVV10's value. RPBE, without dispersion, has the same sign as r²SCAN+rVV10.", "zero_point_term_to_add_eV": {"r²SCAN+rVV10": -0.02}}, {"quantity": "reaction energy to the lowest product found", "definition": "The same equation's energy, to the lowest product of a separate search over sites and conformers, which a learned potential proposed and DFT relaxed. No path to that product was calculated. This case's series take this value. Its route or site, before it relaxed: the group's CH₃ leaves with the other site's H, and its Si atom bonds to that site. In it Ge15 is bonded to Si27, Si160, Si31 and Si16; Si160 is bonded to H166, H165, Ge11 and Ge15.", "eV": {"r²SCAN+rVV10": 0.83, "HSE06-D3(BJ)": 0.84, "rev-vdW-DF2": 0.7, "RPBE": 0.48, "ωB97M-V": 0.97}, "agreement": "The slab's 4 methods with dispersion agree on the sign, and span 0.27 eV, or 33% of r²SCAN+rVV10's value. RPBE, without dispersion, has the same sign as r²SCAN+rVV10."}, {"quantity": "reaction energy before anything leaves", "definition": "The energy of the path's end less that of the surface before the step.", "eV": {"r²SCAN+rVV10": 2.0, "CCSD(T) on a cluster": 2.16, "HSE06-D3(BJ)": 1.97, "rev-vdW-DF2": 1.73, "RPBE": 1.79, "ωB97M-V": 2.13}, "agreement": "The slab's 4 methods with dispersion agree on the sign, and span 0.40 eV, or 20% of r²SCAN+rVV10's value. RPBE, without dispersion, has the same sign as r²SCAN+rVV10.", "zero_point_term_to_add_eV": {"r²SCAN+rVV10": 0.01}}, {"quantity": "desorption energy of what leaves", "definition": "The energy of the products apart less that of the path's end. It includes the surface's relaxation afterwards, and no barrier to it was searched for.", "eV": {"r²SCAN+rVV10": 0.15, "CCSD(T) on a cluster": 0.17, "HSE06-D3(BJ)": 0.19, "rev-vdW-DF2": 0.14, "RPBE": -0.12, "ωB97M-V": 0.19}, "agreement": "The slab's 4 methods with dispersion agree on the sign, and span 0.05 eV, or 33% of r²SCAN+rVV10's value. RPBE, without dispersion, has the opposite sign to r²SCAN+rVV10.", "zero_point_term_to_add_eV": {"r²SCAN+rVV10": -0.04}}], "rate_constants": {"about": "log₁₀ of rates in s⁻¹ over one saddle at one site, by harmonic transition-state theory. Each takes its method's energies, and r²SCAN+rVV10's quantum vibrations of the atoms that the zero-point terms cover, with those under 50 cm⁻¹ raised to that. The spread is that of the methods with dispersion. It isn't the whole error, since tunnelling, other paths, anharmonic motion and the other atoms' entropy are left out. None is given where a barrier is too low for the theory, or from a molecule that the method binds by under 3kT. They haven't been checked against measurements, and aren't rates of growth or etching.", "tables": [{"of": "From the surface before the step over the saddle.", "rates": [{"celsius": 400, "log10_per_second": {"r²SCAN+rVV10": -6.0, "CCSD(T) on a cluster": -7.9, "HSE06-D3(BJ)": -5.8, "rev-vdW-DF2": -4.6, "RPBE": -6.3, "ωB97M-V": -7.7}, "spread_in_decades": 3.3}, {"celsius": 600, "log10_per_second": {"r²SCAN+rVV10": -1.7, "CCSD(T) on a cluster": -3.2, "HSE06-D3(BJ)": -1.6, "rev-vdW-DF2": -0.6, "RPBE": -1.9, "ωB97M-V": -3.0}, "spread_in_decades": 2.6}, {"celsius": 800, "log10_per_second": {"r²SCAN+rVV10": 1.0, "CCSD(T) on a cluster": -0.2, "HSE06-D3(BJ)": 1.1, "rev-vdW-DF2": 1.9, "RPBE": 0.8, "ωB97M-V": 0.0}, "spread_in_decades": 2.1}, {"celsius": 1000, "log10_per_second": {"r²SCAN+rVV10": 2.9, "CCSD(T) on a cluster": 1.8, "HSE06-D3(BJ)": 2.9, "rev-vdW-DF2": 3.6, "RPBE": 2.7, "ωB97M-V": 2.0}, "spread_in_decades": 1.8}]}]}, "states": {"about": "All of these are r²SCAN+rVV10's, unless a key names another method. An atom's number is its place in the cell, and a bonded neighbour is any atom within about 1.3 times the sum of the covalent radii, which at a saddle can be a mere contact. Energies count from the surface before the step, with any arriving gas far away. An imaginary wavenumber is from DFT's curvature along a direction that the optimiser's model gave, so its size is a lower limit. Stiff vibrations are the harmonic ones above 1300 cm⁻¹, of the atoms around the reacting bonds alone. Bader's charges are left out where their basins were doubtful, and on a slab with covalent bonds between like atoms, where their signs can mislead. Löwdin's are on another scale, and are too positive by the electrons that their orbitals miss, as their mean shows. A slab's gap and edges are those of the whole thin slab at its k-points, surface states and underside included, so they aren't the material's own. Those points omit Γ, so they can overstate even the slab's gap, and serve only to compare states. Where a molecule has no bound empty level, its LUMO is a state of its box. The dipole is the whole cell's, and is positive where its positive end is on top.", "in_order": [{"state": "the surface before the step", "is": "a minimum", "energy_eV": 0.0, "lengths_Å": {"C161–H159": 4.46, "Si160–C161": 1.87, "Ge15–H159": 1.54}, "bonded_neighbours_Å": {"Ge15": "H159 1.54, Si27 2.39, Si31 2.39, Si16 2.45", "H159": "Ge15 1.54", "Si160": "H166 1.49, H165 1.49, C161 1.87, Ge11 2.38", "C161": "H163 1.09, H164 1.09, H162 1.09, Si160 1.87"}, "loewdin_charges_e": {"Ge15": 0.02, "H159": -0.02, "Si160": 0.64, "C161": -0.75, "mean of all atoms": 0.04}, "gap_eV": {"r²SCAN+rVV10": 1.99, "HSE06-D3(BJ)": 2.44}, "band_edges_from_the_vacuum_eV": {"r²SCAN+rVV10": {"highest_filled": -5.24, "lowest_empty": -3.25}, "HSE06-D3(BJ)": {"highest_filled": -5.49, "lowest_empty": -3.05}}, "dipole_e_Å": 0.38}, {"state": "the path's start", "is": "a minimum", "energy_eV": 0.01, "lengths_Å": {"C161–H159": 4.07, "Si160–C161": 1.87, "Ge15–H159": 1.54}}, {"state": "the saddle", "is": "a saddle", "energy_eV": 2.53, "lengths_Å": {"C161–H159": 1.22, "Si160–C161": 2.12, "Ge15–H159": 2.19}, "angles_deg": {"Si160–C161–H159": 70, "Ge15–H159–C161": 161}, "imaginary_wavenumber_per_cm": 370, "bonded_neighbours_Å": {"Ge15": "Si27 2.43, Si31 2.44, Si16 2.48", "H159": "C161 1.22", "Si160": "H166 1.48, H165 1.49, C161 2.12, Ge11 2.36", "C161": "H164 1.09, H162 1.10, H163 1.11, H159 1.22, Si160 2.12"}, "loewdin_charges_e": {"Ge15": -0.33, "H159": 0.22, "Si160": 0.65, "C161": -0.67, "mean of all atoms": 0.04}, "gap_eV": {"r²SCAN+rVV10": 1.75, "HSE06-D3(BJ)": 2.14}, "dipole_e_Å": 0.68}, {"state": "the path's end", "is": "a minimum", "energy_eV": 2.0, "lengths_Å": {"C161–H159": 1.09, "Si160–C161": 3.81, "Ge15–H159": 3.68}, "bonded_neighbours_Å": {"Ge15": "Si27 2.44, Si31 2.46, Si16 2.51", "H159": "C161 1.09", "Si160": "H166 1.48, H165 1.48, H155 1.71, Ge11 2.33, Si12 2.59", "C161": "H164 1.09, H159 1.09, H162 1.09, H163 1.09"}, "loewdin_charges_e": {"Ge15": -0.25, "H159": 0.2, "Si160": 0.54, "C161": -0.64, "mean of all atoms": 0.04}, "gap_eV": {"r²SCAN+rVV10": 1.59, "HSE06-D3(BJ)": 1.97}, "dipole_e_Å": 0.43, "other_bonds_since_the_reactants": "Si12–Si160 and H155–Si160 formed"}, {"state": "the surface after the step", "is": "a minimum", "stiff_vibrations_per_cm": [1476, 2127, 2202, 2238], "bonded_neighbours_Å": {"Ge15": "Si27 2.43, Si31 2.46, Si16 2.51", "Si160": "H166 1.48, H165 1.48, H155 1.71, Ge11 2.33, Si12 2.58"}, "loewdin_charges_e": {"Ge15": -0.25, "Si160": 0.55, "mean of all atoms": 0.04}, "gap_eV": {"r²SCAN+rVV10": 1.59, "HSE06-D3(BJ)": 1.98}, "band_edges_from_the_vacuum_eV": {"r²SCAN+rVV10": {"highest_filled": -4.87, "lowest_empty": -3.28}, "HSE06-D3(BJ)": {"highest_filled": -5.04, "lowest_empty": -3.07}}, "dipole_e_Å": 0.41, "other_bonds_since_the_reactants": "Si12–Si160 and H155–Si160 formed"}, {"state": "the leaving gas", "is": "a molecule of CH₄", "lengths_Å": {"C161–H159": 1.09}, "bonded_neighbours_Å": {"H159": "C161 1.09", "C161": "H163 1.09, H159 1.09, H164 1.09, H162 1.09"}, "loewdin_charges_e": {"H159": 0.21, "C161": -0.65, "mean of all atoms": 0.04}, "homo_lumo_gap_eV": {"r²SCAN+rVV10": 9.74, "HSE06-D3(BJ)": 10.18}}]}, "structures": {"about": "Positions in Å of the reacting groups and the atoms that hold them, with the vacuum along +z. The slab is periodic in its plane, so two bonded atoms may be printed a cell apart. The minima and saddles are r²SCAN+rVV10's.", "the path's start": "Ge11 8.41 7.68 15.06; Si12 10.86 7.68 14.97; Ge15 8.40 11.54 15.03; Si16 10.85 11.53 15.00; Si27 7.80 9.60 13.77; Si31 7.79 13.48 13.76; H155 11.40 7.68 16.36; H159 7.84 11.54 16.46; Si160 7.95 7.82 17.39; C161 6.16 8.10 17.82; H162 5.75 8.96 17.30; H163 5.55 7.23 17.55; H164 6.05 8.27 18.89; H165 8.46 6.57 18.02; H166 8.79 8.95 17.87", "the saddle": "Ge11 8.41 7.75 14.90; Si12 10.86 7.71 14.95; Ge15 8.30 11.50 15.31; Si16 10.77 11.52 15.02; Si27 7.84 9.75 13.69; Si31 7.80 13.38 13.84; H155 11.33 7.71 16.37; H159 7.10 10.17 16.57; Si160 7.81 8.33 17.11; C161 6.13 9.62 17.07; H162 5.49 10.08 16.30; H163 5.70 8.60 17.07; H164 5.97 10.08 18.04; H165 7.28 7.33 18.06; H166 8.78 9.20 17.82", "the path's end": "Ge11 8.27 7.73 14.85; Si12 10.73 7.71 14.64; Ge15 8.23 11.58 15.45; Si16 10.71 11.57 15.06; Si27 7.80 9.84 13.79; Si31 7.81 13.37 13.82; H155 11.02 7.68 16.29; H159 6.85 9.40 18.08; Si160 9.42 7.69 16.87; C161 5.93 8.95 17.72; H162 5.75 9.29 16.70; H163 5.99 7.87 17.74; H164 5.10 9.27 18.35; H165 9.57 6.46 17.68; H166 9.60 8.93 17.67"}, "notes_on_the_results": {"doubts": ["On this path the group's Si atom doesn't bond to the site that has lost its H. So the path's reaction energy, and any reverse barrier, are those of a form that lies well above the lowest product."]}, "run_times": ["relaxations with the learned potential PET-MAD and D3(BJ) (166 atoms): 57 s on 8 vCPUs (AMD EPYC).", "search for the step's paths with the learned potential PET-MAD and D3(BJ) (166 atoms): 4,483 s on 16 vCPUs (AMD EPYC).", "r²SCAN+rVV10 relaxation in our DFT code, with the learned potential PET-MAD choosing the steps, 3 runs (161 to 166 atoms): 107 to 134 s each on 16 vCPUs (AMD EPYC).", "r²SCAN+rVV10 single point in our DFT code, with a search for lower electronic states, 7 runs (161 to 166 atoms): 146 to 565 s each on 16 vCPUs (AMD EPYC, Intel Xeon).", "r²SCAN+rVV10 search for saddles and their ends in our DFT code, with the learned potential PET-MAD choosing the steps (166 atoms): 7,466 s on 16 vCPUs (Intel Xeon).", "r²SCAN+rVV10 relaxation of a molecule in our DFT code, with the learned potential PET-MAD choosing the steps (5 atoms): 24 s on 8 vCPUs (AMD EPYC).", "r²SCAN+rVV10 single point of a molecule in our DFT code, with a search for lower electronic states (5 atoms): 24 s on 8 vCPUs (AMD EPYC).", "rev-vdW-DF2 single point of a molecule in our DFT code, with a search for lower electronic states (5 atoms): 14 s on 8 vCPUs (AMD EPYC).", "RPBE single point of a molecule in our DFT code, with a search for lower electronic states (5 atoms): 10 s on 8 vCPUs (AMD EPYC).", "HSE06-D3(BJ) single point of a molecule in our DFT code, with a search for lower electronic states (5 atoms): 16 s on 8 vCPUs (AMD EPYC).", "ωB97M-V single point of a molecule in our DFT code, with a search for lower electronic states (5 atoms): 42 s on 8 vCPUs (AMD EPYC).", "rev-vdW-DF2 single point in our DFT code, with a search for lower electronic states, 2 runs (161 to 166 atoms): 89 to 105 s each on 16 vCPUs (AMD EPYC).", "RPBE single point in our DFT code, with a search for lower electronic states, 2 runs (161 to 166 atoms): 80 to 92 s each on 16 vCPUs (AMD EPYC).", "HSE06-D3(BJ) single point in our DFT code, with a search for lower electronic states (166 atoms): 25 s on one H200.", "ωB97M-V single point in our DFT code, with a search for lower electronic states (166 atoms): 77 s on one H200.", "rev-vdW-DF2 single points on 3 structures in our DFT code, with a search for lower electronic states (166 atoms): 429 s on 16 vCPUs (Intel Xeon).", "RPBE single points on 3 structures in our DFT code, with a search for lower electronic states (166 atoms): 241 s on 16 vCPUs (AMD EPYC).", "HSE06-D3(BJ) single points on 3 structures in our DFT code, with a search for lower electronic states (166 atoms): 78 s on one H200.", "ωB97M-V single points on 3 structures in our DFT code, with a search for lower electronic states (166 atoms): 222 s on one H200.", "r²SCAN+rVV10 force constants by finite differences in our DFT code, 4 runs (161 to 166 atoms): 979 to 4,006 s each on 16 vCPUs (AMD EPYC, Intel Xeon).", "r²SCAN+rVV10 force constants by finite differences in our DFT code (5 atoms): 75 s on 8 vCPUs (AMD EPYC).", "search for the lowest product with the learned potential PET-MAD and D3(BJ) (166 atoms): 251 s on 16 vCPUs (AMD EPYC).", "HSE06-D3(BJ) single point in our DFT code, with a search for lower electronic states (161 atoms): 649 s on 16 vCPUs (AMD EPYC).", "a run of our DFT code that needed more memory (161 atoms): 961 s on 16 vCPUs (AMD EPYC).", "ωB97M-V single point in our DFT code, with a search for lower electronic states (161 atoms): 3,002 s on 32 vCPUs (Intel Xeon).", "single points of a molecule or a capped cluster in HSE06-D3(BJ), ωB97M-V, r²SCAN+rVV10, in a triple-zeta basis, in our DFT code, 5 runs (5 to 31 atoms): 7 to 75 s each on 8 vCPUs (AMD EPYC).", "CCSD(T) of a molecule or a capped cluster in a triple-zeta basis, with MP2 in a quadruple-zeta one, in our DFT code, 4 runs (26 to 31 atoms): 233 to 524 s each on 32 vCPUs (AMD EPYC).", "CCSD(T) of a molecule or a capped cluster in a triple-zeta basis, with MP2 in a quadruple-zeta one, in our DFT code (5 atoms): 6 s on 8 vCPUs (AMD EPYC)."]}